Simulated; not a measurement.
{"fragment": "BCl2", "formula": "BCl2", "face": "Mo(321)", "about": "Part of a network of reactions for the thermal atomic layer deposition of Mo on itself. The slab was cut from the crystal at rev-vdW-DF2's lattice (a = 3.149 Å), and is 8.2 Å thick, with its lowest 45% of atoms held. It has narrow (110) terraces, between close-packed steps. In rev-vdW-DF2's tests of this slab with Cl, CO and an adatom, a finer k-mesh than the energies' moved an energy of adsorption by up to 0.02 eV (0.9%), a wider cell (where the site was the same) by 0.010 eV (0.5%), and more held layers by 0.007 eV (0.4%), where the percentages are of those energies' mean size.", "method": "Plane-wave PAW DFT. rev-vdW-DF2 made the structures and vibrations, from starts that learned potentials proposed, and r²SCAN+rVV10, optB88-vdW and RPBE are single points on those structures. optB88-vdW is close kin to rev-vdW-DF2, so their agreement shows little, and RPBE has no dispersion, so it binds large fragments too weakly. A star marks what is adsorbed. Each fragment is alone in its cell on a clean face, where a film that grows is crowded and rough. Energies are electronic, with no zero-point energy unless they say so. The slab is Mo66, with its lowest 30 atoms held, in a cell of 1.11 nm² by 25 Å, with a dipole correction. Its k-mesh is 2×2 shifted for structures and 3×3 for energies, which are extrapolated from a Gaussian smearing of 0.2 eV. Each energy had a search for lower electronic states. rev-vdW-DF2's also tested for a magnet, and the other methods have spin only where it found one. Free molecules and solids were relaxed in rev-vdW-DF2 too, in cells and meshes of their own, and each method has one cutoff for them and the slab. Atoms count as bonded within 1.22 times the sum of their covalent radii plus 0.1 Å, and hollows of different stacking aren't told apart. Wavenumbers are with the slab held still, so by the reduced mass the stretch of a bond to one of its atoms is too low, by up to about half where that atom is much the lighter.", "search": "The learned potential PET-MAD relaxed 112 starts, which were made by docking it at random sites. It then tried 64 changes to the lowest. Another learned potential relaxed 144 more starts. DFT relaxed 5 of the proposed structures.", "known_errors": ["Against 9 binding energies of H, O and small molecules on Ru, Rh and Ir, derived from measurements, the mean absolute error was 0.33 eV (29% of the mean size) in rev-vdW-DF2, 0.49 (43%) in r²SCAN+rVV10, 0.33 (29%) in optB88-vdW and 0.29 (25%) in RPBE. In rev-vdW-DF2, all of them were too strong. RPBE's error is mostly that of NH₃ and two alkanes, which it binds too weakly or not at all. In rev-vdW-DF2, 7 differences between them of over 0.2 eV (0.61 on average) were 25% off, and 100% had the right sign. So rev-vdW-DF2 missed our pass mark (0.2 eV and 25%, with differences under 50% off and 85% right in sign). Trends between faces are barely tested. No measured case had a halogen, a precursor or a large ligand, or was on Mo or a compound.", "A random 75 early fragments were searched again, about three times as hard and from another seed. In rev-vdW-DF2 that found a state over 0.1 eV lower (3% of a mean formation energy) in 6 of them, by at most 0.8 eV. The larger ones among them had had about 50 to 65 starts on PET-MAD, where later ones have 112."], "first_starts_that_became_something_else_on_PET-MAD": {"BCl* + Cl*": 62, "B* + 2 Cl*": 1}, "run_times": ["a search for a fragment's poses with the learned potential PET-MAD (69 atoms): 460 s on 16 vCPUs (Intel Xeon).", "relaxations with a learned potential, and not DFT (69 atoms): 10 s on one shared H100.", "rev-vdW-DF2 relaxation of a slab, 6 runs (66 to 69 atoms): 29 to 640 s each on 16 vCPUs (AMD EPYC, Intel Xeon).", "rev-vdW-DF2 single point on a slab, with a search for lower electronic states, 2 runs (66 atoms): 16 to 300 s each on 16 vCPUs (AMD EPYC).", "r²SCAN+rVV10 single point on a slab, with a search for lower electronic states (66 atoms): 117 s on 16 vCPUs (AMD EPYC).", "optB88-vdW single point on a slab, with a search for lower electronic states (66 atoms): 36 s on 16 vCPUs (AMD EPYC).", "RPBE single point on a slab, with a search for lower electronic states (66 atoms): 34 s on 16 vCPUs (AMD EPYC)."]}